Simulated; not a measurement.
{"formula": "Mg2PdGa3", "space_group": "Pmm2", "property": "orbital make-up of the electronic states", "method": {"name": "r²SCAN, with Löwdin's projections of the states", "program": "our DFT code", "known_error": "In our tests on 61 crystals, our DFT code and VASP agreed within 0.05 eV on a centre and 1 point on a share nine times in ten, but another choice of orbitals often changes a share by 10 to 60% of itself, and typically moves a centre by 0.1 eV, or by 0.3 for an early metal's d and 0.7 for a metal's p."}, "notes": ["Our DFT code projects the states on free atoms' orbitals, made orthogonal by Löwdin's method, and our own script averages over energy, so counts and shares are approximate.", "A shell's centre is the mean energy of the middle 80% of its filled states, over all its element's atoms, and its marks are the means around their 10% and 90% points. Its count includes its share of the bonds, so a formally empty shell has one too.", "Energies are from the Fermi level, and states are counted down to −12 eV, or −17 for Ga 4s and Ga 4p. A shell may have gaps between its marks, so its centre is a mean and needn't be a level. Weight in a distant band can pull a mark far out, and the centre too.", "Densities of states are of both spins, and are converged to about 5%, except beside narrow peaks and in dips. Those at the Fermi level are averaged over about 0.1 eV, so beside a steep edge they take in its tail.", "The rest of the states lies in shells that aren't named, such as most elements' outer s, or in no orbital, as between the atoms. Most metals' empty p shells aren't projected on, so their neighbours' counts and shares take in part of that weight."], "values": {"filled_shells": {"Pd 4d": {"electrons_per_atom": 9.4, "centre_eV": -3.56, "lower_mark_eV": -4.8, "upper_mark_eV": -2.2}, "Ga 4s": {"electrons_per_atom": 1.2, "centre_eV": -6.63, "lower_mark_eV": -9.8, "upper_mark_eV": -1.8}, "Ga 4p": {"electrons_per_atom": 2.6, "centre_eV": -3.55, "lower_mark_eV": -7.8, "upper_mark_eV": -0.7}}, "states_at_the_fermi_level_per_eV_per_atom": 0.3, "mean_states_per_eV_per_atom_in_ranges_from_the_fermi_level": {"−1.5 to 0 eV": 0.33, "−0.3 to 0 eV": 0.3, "0 to 0.3 eV": 0.3, "0 to 1.5 eV": 0.31}, "shares_at_the_fermi_level_percent": {"Ga 4p": 62, "Pd 4d": 11, "Ga 4s": 10, "the rest": 18}, "states_at_the_fermi_level_per_eV_per_atom_of_its_element": {"Pd 4d": 0.19, "Ga 4s": 0.06, "Ga 4p": 0.37}}, "structure": {"cell": {"a": 3.182, "b": 4.341, "c": 7.568}, "sites": [["Mg", "1a", 0, 0, 0], ["Mg", "1b", 0, 0.5, 0.4568], ["Pd", "1c", 0.5, 0, 0.3112], ["Ga", "1c", 0.5, 0, 0.6421], ["Ga", "1d", 0.5, 0.5, 0.1429], ["Ga", "1d", 0.5, 0.5, 0.8113]], "relaxed_in": "r²SCAN", "starting_structure": "a calculated one from the Alexandria database"}, "ground_state": {"method": "r²SCAN", "program": "our DFT code", "energy_above_hull_meV_per_atom": 50, "magnetic_order": "none"}, "notes_on_the_results": {"notes": ["Within 1.5 eV of the Fermi level the density of states, per eV and atom and averaged over about 0.1 eV, is highest (0.37) at −1.10 eV. Within 1.5 eV of the Fermi level it is lowest (0.29) at the lower end of that range.", "The remaining notes are on the crystal's structure and ground state.", "The crystal lies 50 meV per atom above another structure of this formula, one from Alexandria in space group P6_3/mmc."]}, "run_times": {"this_property": ["Our DFT code, r²SCAN single point with density of states (6 atoms, 440 k-points, 2,835-point k-mesh for the density of states): 34 s on 16 vCPUs (Intel Xeon)."]}}